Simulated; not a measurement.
{"formula": "Cu2CdGeS4", "space_group": "I-42m", "property": "shifts of the vibrations at Γ with pressure", "method": {"name": "harmonic modes at Γ, from force constants by perturbation theory in r²SCAN, in cells with 2% less and more volume, with the shape and atoms relaxed", "program": "The DFT code, with our own scripts for the modes and their slopes", "known_error": "In our tests on 14 insulators without moments, half of 62 measured slopes, all under 10 cm⁻¹ per GPa, were met within 0.4, and nine in ten within 1.1."}, "notes": ["A Grüneisen parameter is −d ln ν/d ln V, and a slope is that times the frequency over the bulk modulus, both at zero pressure and 0 K.", "In our tests, two codes' Grüneisen parameters differed by up to 0.15 for lines above 170 cm⁻¹, and mostly by up to 0.4 for those from 90 to 150, and none under 90 was compared. For a line near 90 cm⁻¹ that pressure softens fast, they were −5.9 and −4.4.", "Polar modes are taken at their transverse frequencies.", "The remaining notes are on the crystal's structure and ground state.", "r²SCAN puts Cu's and Ag's filled d levels too high, so such a compound's gap is typically 0.6 to 1.1 eV too narrow, and can close."], "structure": {"cell": {"a": 5.495, "c": 10.474}, "sites": [["Cu", "4d", 0, 0.5, 0.25], ["Cd", "2a", 0, 0, 0], ["Ge", "2b", 0, 0, 0.5], ["S", "8i", 0.2267, 0.2267, 0.3663]], "relaxed_in": "r²SCAN", "starting_structure": "a calculated one from the Alexandria database"}, "values": {"highest_mode_slope_cm-1_per_GPa": 7.3, "highest_mode_gruneisen_parameter": 1.51, "least_gruneisen_parameter_of_modes_from_50_cm-1": -1.6, "modes": [{"frequency_cm-1": 61, "symmetry": "E", "allowed_in": "Raman and infrared", "gruneisen_parameter": -1.6, "slope_cm-1_per_GPa": -1.3, "kinetic_energy_and_motion": "Cd 44%, Cu 40%, S 16%"}, {"frequency_cm-1": 80, "symmetry": "B1", "allowed_in": "Raman", "gruneisen_parameter": 0.8, "slope_cm-1_per_GPa": 0.8, "kinetic_energy_and_motion": "Cu 92%"}, {"frequency_cm-1": 81, "symmetry": "B2", "allowed_in": "Raman and infrared", "gruneisen_parameter": 0.3, "slope_cm-1_per_GPa": 0.4, "kinetic_energy_and_motion": "Cd 64%, Ge 20%"}, {"frequency_cm-1": 107, "symmetry": "E", "allowed_in": "Raman and infrared", "gruneisen_parameter": 1.3, "slope_cm-1_per_GPa": 1.8, "kinetic_energy_and_motion": "Cu 72%, Ge 18%"}, {"frequency_cm-1": 150, "symmetry": "B2", "allowed_in": "Raman and infrared", "gruneisen_parameter": 2.3, "slope_cm-1_per_GPa": 4.5, "kinetic_energy_and_motion": "Cu 63%, Ge 20%, S 16%; stretches Cu–S"}, {"frequency_cm-1": 159, "symmetry": "E", "allowed_in": "Raman and infrared", "gruneisen_parameter": 1.9, "slope_cm-1_per_GPa": 3.8, "kinetic_energy_and_motion": "Cu 37%, Ge 30%, Cd 21%"}, {"frequency_cm-1": 247, "symmetry": "E", "allowed_in": "Raman and infrared", "gruneisen_parameter": 2.19, "slope_cm-1_per_GPa": 7.0, "kinetic_energy_and_motion": "S 73%, Cu 17%; stretches Cu–S"}, {"frequency_cm-1": 269, "symmetry": "E", "allowed_in": "Raman and infrared", "gruneisen_parameter": 1.85, "slope_cm-1_per_GPa": 6.4, "kinetic_energy_and_motion": "S 86%"}, {"frequency_cm-1": 278, "symmetry": "A2", "allowed_in": "neither Raman nor infrared", "gruneisen_parameter": 1.87, "slope_cm-1_per_GPa": 6.7, "kinetic_energy_and_motion": "S 100%; stretches Cu–S"}, {"frequency_cm-1": 283, "symmetry": "B2", "allowed_in": "Raman and infrared", "gruneisen_parameter": 1.06, "slope_cm-1_per_GPa": 3.9, "kinetic_energy_and_motion": "S 73%, Ge 17%"}, {"frequency_cm-1": 292, "symmetry": "A1", "allowed_in": "Raman", "gruneisen_parameter": 1.19, "slope_cm-1_per_GPa": 4.5, "kinetic_energy_and_motion": "S 100%"}, {"frequency_cm-1": 296, "symmetry": "B1", "allowed_in": "Raman", "gruneisen_parameter": 1.83, "slope_cm-1_per_GPa": 7.0, "kinetic_energy_and_motion": "S 92%; stretches Cu–S"}, {"frequency_cm-1": 337, "symmetry": "A1", "allowed_in": "Raman", "gruneisen_parameter": 1.51, "slope_cm-1_per_GPa": 6.6, "kinetic_energy_and_motion": "S 100%; stretches Ge–S"}, {"frequency_cm-1": 358, "symmetry": "E", "allowed_in": "Raman and infrared", "gruneisen_parameter": 1.55, "slope_cm-1_per_GPa": 7.2, "kinetic_energy_and_motion": "S 74%, Ge 26%; stretches Ge–S"}, {"frequency_cm-1": 374, "symmetry": "B2", "allowed_in": "Raman and infrared", "gruneisen_parameter": 1.51, "slope_cm-1_per_GPa": 7.3, "kinetic_energy_and_motion": "S 73%, Ge 27%; stretches Ge–S"}], "bulk_modulus_GPa": 77, "percent_change_of_axes_for_1_percent_of_volume": {"a": 0.3, "c": 0.41}}, "ground_state": {"method": "r²SCAN", "program": "dft", "energy_above_hull_meV_per_atom": 0, "magnetic_order": "none"}, "notes_on_the_results": {"notes": ["A separate calculation of its harmonic spectrum, by frozen waves, found no imaginary mode at its own wavevectors."]}, "run_times": {"this_property": ["r²SCAN relaxation in a fixed cell, 5 runs (8 atoms, 245 k-points): from 8 s (1 step) to 20 s (3 steps) on 4 vCPUs (AMD EPYC), summing to 62 s.", "r²SCAN DFPT Γ-point phonons with their ground state, 3 runs (8 atoms, 245 k-points): 36 to 41 s each on 16 vCPUs (Intel Xeon), summing to 1.9 min.", "Together these used 35 vCPU-minutes."]}}